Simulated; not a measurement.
{"formula": "CaAl2Sb2O7", "space_group": "R32", "property": "Seebeck coefficient against doping and temperature", "of": {"carriers": "holes"}, "method": {"name": "Boltzmann equation at a constant relaxation time, on HSE06's bands with spin–orbit coupling, as our own script fitted them to its levels and r²SCAN's", "program": "The DFT code and BoltzTraP2 26.3.1", "known_error": "In our only tests with gaps over 1 eV in r²SCAN, on three oxides and TiCoSb, whose gaps reach 2.2 eV, it fell short of all 14 measured coefficients, typically by a third."}, "notes": ["BoltzTraP2 interpolated the bands from 160 k-points that symmetry leaves distinct, and misses further points near the edges by about 1 meV.", "Each mass is that of one parabolic band with as many holes and the same conductivity or Seebeck coefficient.", "The values without an axis are for grains of all orientations side by side.", "While one sign of carrier conducts, the coefficient depends on how the relaxation time changes with energy, and not on its length. The second set of values has scattering in proportion to the density of states, which in doped crystals missed measurements by more, nearly always falling short, and sometimes had the wrong sign.", "The highest power factor is sought among the dopings of 10¹⁷ to 10²¹ per cm³ that give the coefficient the carriers' own sign, and leave the Fermi level within 0.5 eV of the gap.", "Doping only moves the Fermi level in the static crystal's bands, which is crude at 10²¹ per cm³. Phonon drag and polarons are left out, and whether the crystal can be so doped or so heated isn't calculated.", "The remaining notes are on the crystal's structure and ground state.", "The gap in r²SCAN is typically 20 to 30% too narrow, by our tests."], "values": {"net_doping_per_cm3": [1e+18, 1e+19, 1e+20, 1e+21], "seebeck_coefficient_microvolt_per_K": {"300 K": [576, 379, 192, 66], "600 K": [679, 481, 287, 122], "900 K": [744, 546, 350, 169]}, "seebeck_coefficient_with_scattering_by_density_of_states_microvolt_per_K": {"300 K": [514, 318, 135, 10], "600 K": [606, 408, 214, 46], "900 K": [670, 472, 276, 98]}, "seebeck_coefficient_by_axis_microvolt_per_K": {"a": {"300 K": [570, 373, 185, 52], "600 K": [666, 468, 273, 107], "900 K": [738, 540, 345, 171]}, "c": {"300 K": [580, 382, 196, 74], "600 K": [688, 490, 296, 130], "900 K": [747, 549, 352, 168]}}, "conductivity_over_relaxation_time_1e18_per_ohm_m_s": {"300 K": [0.015, 0.15, 1.4, 11], "600 K": [0.011, 0.11, 1.1, 8.5], "900 K": [0.0083, 0.082, 0.81, 6.6]}, "conductivity_over_relaxation_time_by_axis_1e18_per_ohm_m_s": {"a": {"300 K": [0.0094, 0.093, 0.89, 5.7], "600 K": [0.0066, 0.066, 0.63, 4.4], "900 K": [0.0045, 0.045, 0.44, 3.4]}, "c": {"300 K": [0.027, 0.26, 2.6, 20], "600 K": [0.021, 0.21, 2.1, 17], "900 K": [0.016, 0.16, 1.5, 13]}}, "fermi_level_below_the_valence_band_top_eV": {"300 K": [-0.11, -0.05, 0.02, 0.15], "600 K": [-0.28, -0.16, -0.04, 0.12], "900 K": [-0.49, -0.31, -0.13, 0.07]}, "conductivity_mass_in_electron_masses": {"300 K": [1.9, 1.9, 1.9, 2.7], "600 K": [2.5, 2.5, 2.5, 3.3], "900 K": [3.4, 3.4, 3.5, 4.2]}, "seebeck_mass_in_electron_masses": {"300 K": [1.9, 1.9, 1.9, 2.2], "600 K": [2.1, 2.1, 2.1, 2.3], "900 K": [2.3, 2.3, 2.3, 2.4]}, "highest_power_factor_over_relaxation_time_1e10_W_per_m_K2_s": {"300 K": 5.7, "600 K": 13, "900 K": 19}, "doping_at_that_power_factor_per_cm3": {"300 K": 2e+20, "600 K": 6e+20, "900 K": 1e+21}, "seebeck_coefficient_at_that_power_factor_microvolt_per_K": {"300 K": 136, "600 K": 158, "900 K": 172}, "gap_of_these_bands_eV": 4.3}, "structure": {"cell": {"a": 5.271, "c": 22.7}, "sites": [["Ca", "3a", 0, 0, 0], ["Al", "6c", 0, 0, 0.4239], ["Sb", "6c", 0, 0, 0.2221], ["O", "3b", 0, 0, 0.5], ["O", "18f", -0.0004, 0.6311, 0.0654]], "relaxed_in": "r²SCAN", "starting_structure": "a calculated one, made by putting other elements into a structure from the Materials Project or the Crystallography Open Database and relaxing it with the learned potential PET-OMat"}, "ground_state": {"method": "r²SCAN", "program": "dft", "energy_above_hull_meV_per_atom": 54, "magnetic_order": "none"}, "notes_on_the_results": {"notes": ["The bands are r²SCAN's, corrected by a fit to HSE06's own levels at 44 k-points. Near the edges the fit misses a point that is left out of it by about 3 meV, on average.", "The bands have a gap of 4.30 eV, against a gap of 3.66 eV in r²SCAN with spin–orbit coupling.", "Within 0.3 eV of their top, the valence bands have maxima at Γ (one valley)."]}, "run_times": {"this_property": ["r²SCAN+SOC single point with band energies, 3 runs (12 atoms, 49 k-points): from 23 s (bands at 68 k-points) to 67 s (bands at 113 k-points) on 16 vCPUs (Intel Xeon), summing to 1.9 min.", "r²SCAN+SOC single point with band energies, 2 runs (12 atoms, 49 k-points): 19 s (bands at 4 k-points) and 21 s (bands at 5 k-points) on 4 vCPUs (Intel Xeon).", "Gaussian-process model of a hybrid's correction to the bands, 3 runs: 2 s each on 4 vCPUs (AMD EPYC), summing to 6 s.", "HSE06+SOC single point with band energies, 2 runs (12 atoms, 25 k-points, light settings): 4.9 min (bands at 17 k-points) and 7.1 min (bands at 22 k-points) on 16 vCPUs (Intel Xeon).", "BoltzTraP2, band interpolation and Boltzmann transport (12 atoms, 10 bands, 160 irreducible k-points): 7 s on 4 vCPUs (AMD EPYC).", "BoltzTraP2, band interpolation and search for valleys (12 atoms, 10 bands, 160 irreducible k-points): 4 s on 4 vCPUs (AMD EPYC).", "Together these used 3.8 vCPU-hours."]}}